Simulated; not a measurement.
{"title": "Selective deposition: binding and first reactions of EtOH [ethanol] on bare Ru(0001)", "notation": "A star marks what is bound to the surface.", "series": [{"series": "Selective deposition: EtOH [ethanol] on each surface", "what_changes": "the surface"}, {"series": "Selective deposition: each inhibitor on bare Ru(0001)", "what_changes": "the inhibitor"}], "method": {"slab": "The slab was cut from the bulk crystal, with 4 atomic layers. The lowest 2 are held at the bulk's places. For this record DFT relaxed all but the 32 held atoms of the slab's 64 (Ru₆₄), in a periodic cell of 10.79 by 10.79 Å at 120° (1.01 nm²) that is 25 Å high.", "dft": "Plane-wave PAW DFT, with a cutoff of 540 eV (around which the plane waves fade out), a 3×3 mesh of k-points shifted from Γ by 0.5 and 0.5 of a step, Gaussian smearing of 0.2 eV and a dipole correction. Each gas is one molecule in a box, at the same cutoff. Structures were converged on r²SCAN+rVV10's own forces, to 0.03 eV/Å unless a doubt says otherwise, by our optimiser, in which a learned potential only chooses the next point. Each energy is then a single point with a search for lower electronic states, magnetic ones included. The values in optB88-vdW, rev-vdW-DF2 and RPBE are such single points on r²SCAN+rVV10's structures, and not those methods' own minima or saddles. RPBE has no dispersion term, so can put a state that dispersion binds, as it does a large adsorbed molecule, far too high.", "search_for_poses": "Poses of the whole molecule were proposed by the learned potential PET-MAD-S 1.6.0 and another learned potential, from 240 starts and by brief heating. DFT relaxed 6 of the lowest. The bound state is the lowest that stayed whole, of those and of the reactions' own starts, and a lower one may exist.", "search_for_reactions": "The sorts of reaction were chosen by rule, from the molecule's groups and the face's sites. Each was searched with the potential PET-MAD (PET-MAD-S 1.6, learned from r²SCAN without spin), with D3(BJ) added, from many docked starts at a few sites of each kind and from the lowest poses, by climbing from half-made bonds and by driving them. DFT followed the likeliest paths of the likeliest sorts, going by their tops and by how firmly their products are held. A product is its own path's, and a lower one may lie at another site. A saddle has a negative curvature in DFT, and was followed down on both sides. No barrier was searched for between the gas, the bound state and a path's own start. A lower path, or another reaction altogether, may exist.", "warnings": "The optimiser's points go through the program's interface for dynamics, which can warn of a trajectory's energy whenever the search jumps to an unrelated structure. A real change of electronic state at a given structure shows against its single point, and is then listed as a doubt.", "states": "All of these are r²SCAN+rVV10's, unless a key names another method. An atom's number is its place in the cell, and a bonded neighbour is any atom within about 1.3 times the sum of the covalent radii, which at a saddle can be a mere contact. Energies count from the surface before the step, with any arriving gas far away. An imaginary wavenumber is from DFT's curvature along a direction that the optimiser's model gave, so its size is a lower limit. Where a molecule has no bound empty level, its LUMO is a state of its box. A d band's centre is taken from 10 eV below the Fermi level to 5 eV above. The dipole is the whole cell's, and is positive where its positive end is on top. Lists of vibrations hold the other atoms still, and so can give a smaller imaginary one. Positions are those of the molecule and the atoms that hold it, with the vacuum along +z."}, "known_errors": ["This method's transition states missed our check against measurements: r²SCAN+rVV10 put 18 of 19, mostly of small molecules on silicon and metals, lower against the gas than experiments do, and was off by 0.38 eV on average (76% of their mean size, or 3.7 decades in a rate at 250 °C), and rev-vdW-DF2 by 0.30 eV (59%). A second check judged r²SCAN+rVV10's mean errors by pass marks that we fixed beforehand. Its measurements are mostly of small molecules, and its desorptions mostly of weakly bound ones, near 200 K. The 55 free-energy barriers to desorption from metals were 22% off, mostly too high, which passes, but is no better than guessing one value for all (rev-vdW-DF2 was 30% off, mostly too low, and misses). Without Au and Ag r²SCAN+rVV10's error is 32%, which would miss. The 31 on bare oxides and graphite were 18% off, which passes (rev-vdW-DF2 was 29% off, and misses). The 20 prefactors of desorption were 1.5 decades off, mostly too high, which only just passes, but is no better than guessing one value for all. The 16 free-energy barriers to a first reaction on metals were 26% off, mostly too low, which misses (rev-vdW-DF2 was 26% off, mostly too low, and misses). The 14 free-energy barriers to a layer's decomposition on metals were 51% off, mostly too high, which misses, and is no better than guessing one value for all (rev-vdW-DF2 was 50% off, and misses). The worst was four times too high, in a perfect layer that left its fragments no free site, and 3 more layers gave no value. The 10 chances that a precursor reacts at a collision were 4.2 decades off, too high in 8, which misses, and is no better than guessing one value for all (rev-vdW-DF2 was 4.0 decades off, too high in 8, and misses). About half of those references are our estimates from the dose that saturates a face, whereas the calculation is for its best site. The 12 chances that H₂ or CH₄ reacts at a collision with a metal were 1.6 decades off, too high in 12, which passes (rev-vdW-DF2 was 1.0 decades off, too high in 10, and passes). The 43 full layers' densities were 27% off, which misses. On metals the outcome was right for 42 of 43 molecules that react on heating, and 18 of 27 that leave whole, which misses. Another 5 of its slowest cases hadn't ended. No rate was checked for a precursor of Mo, Ru or Hf, on a native oxide, or for any precursor on a layer.", "In r²SCAN+rVV10, 39 bound states moved by 0.02 eV on average (1% of the binding), and by 0.2 eV at most. The tops of 34 fastest reactions moved by 0.11 eV (11% of the barrier): four were lower by 0.1 to 0.5 eV, and three were higher, the worst by 0.8 and 1.2 eV. Once a slower reaction's top fell by 0.5 eV, which made it the fastest. Both searches share their potentials and their rules for sites, so they can miss the same path.", "Outside the rates, energies are electronic ones, extrapolated to no smearing, with no zero-point, thermal or entropy terms and no spin–orbit coupling. They hold for this slab and coverage, and the slab's size wasn't varied for this case.", "The face is one ideal slab, without steps, defects or impurities other than any that its description names, and it carries one such molecule in each cell.", "These are calculated steps on ideal slabs, and no forecast of whether or where a film grows, even where the methods agree. A rule that we built on such steps called 22 of 50 published cases of selective deposition rightly (44%), where always saying “no selectivity” gets 25."], "binding": {"value": {"quantity": "adsorption energy, which is negative where it binds. With its sign turned it's the barrier to desorption, if none lies in the way of adsorption", "eV": {"r²SCAN+rVV10": -1.01, "optB88-vdW": -0.85, "rev-vdW-DF2": -0.82, "RPBE": 0.02}, "agreement": "The slab's 3 methods with dispersion agree on the sign, and span 0.19 eV, or 19% of r²SCAN+rVV10's value."}, "relaxed_poses_above_the_lowest_in_r²SCAN+rVV10_eV": "0.00, 0.01, 0.01, 0.03, 0.03, 0.03. These are the relaxations' own energies, before any search for a lower magnetic state.", "held_by": "1 bond between its O and the face's Ru", "shortest_distances_Å": {"its O to the face's Ru": 2.25}, "states": {"the surface alone": {"bonded_neighbours_Å": {"Ru49": "9 Ru at 2.57 to 2.70", "Ru61": "9 Ru at 2.57 to 2.70"}, "bader_charges_e": {"Ru49": -0.06, "Ru61": -0.06}, "work_function_eV": 5.15, "d_band_centres_from_the_fermi_level_eV": {"Ru49": -1.65, "Ru61": -1.65}, "dipole_e_Å": 0.02}, "the free molecule": {"bonded_neighbours_Å": {"O67": "H73 0.96, C66 1.43", "H69": "C65 1.09"}, "bader_charges_e": {"O67": -1.11, "H69": 0.0}, "homo_lumo_gap_eV": {"r²SCAN+rVV10": 6.35}}, "the bound molecule": {"bonded_neighbours_Å": {"Ru49": "O67 2.25, 9 Ru at 2.60 to 2.73", "Ru61": "9 Ru at 2.56 to 2.73", "O67": "H73 0.97, C66 1.45, Ru49 2.25", "H69": "C65 1.10"}, "bader_charges_e": {"Ru49": 0.12, "Ru61": -0.05, "O67": -1.12, "H69": -0.02, "sum over the atoms from the gas": 0.02}, "work_function_eV": 4.22, "dipole_e_Å": 0.54}}, "vibrations": {"method": "r²SCAN+rVV10, harmonic, with imaginary wavenumbers written as negative", "moving_atoms": "C2H6O", "zero_point_energy_less_the_reactants_eV": 0.01, "wavenumbers_per_cm": [3642, 3119, 3067, 3046, 2910, 2899, 1483, 1457, 1438, 1409, 1380, 1283, 1246, 1144, 1050, 1024, 860, 782, 499, 402, 293, 207, 144, 110, 72, 60, 40]}, "positions_Å": "Ru49 1.34 0.78 12.35; Ru61 -1.38 0.78 12.30; C65 -0.70 0.85 15.63; C66 0.55 1.64 15.40; O67 1.46 0.84 14.59; H68 -0.49 -0.09 16.14; H69 -1.20 0.61 14.68; H70 -1.41 1.44 16.22; H71 0.35 2.58 14.86; H72 1.06 1.88 16.33; H73 2.36 1.20 14.67"}, "reactions": [{"sort": "scission of one of its C–H bonds", "equation": "EtOH → C₂H₅O* + H*, by C–H scission", "reacting_bonds": {"where_the_path's_search_began": "at a C bonded to one C and three H, over one Ru atom", "bonds_to_break": ["C65–H68"], "pairs_that_the_search_drew_together": ["H68–Ru55", "C65–Ru55"]}, "outcome": "One saddle was found on the path.", "values": [{"quantity": "barrier, from the bound molecule to the highest saddle", "eV": {"r²SCAN+rVV10": 0.56, "optB88-vdW": 0.7, "rev-vdW-DF2": 0.59, "RPBE": 0.86}, "agreement": "The slab's 3 methods with dispersion span 0.14 eV, or 25% of r²SCAN+rVV10's value."}, {"quantity": "energy of the highest saddle, from the reactants apart", "eV": {"r²SCAN+rVV10": -0.45, "optB88-vdW": -0.15, "rev-vdW-DF2": -0.23, "RPBE": 0.88}, "agreement": "The slab's 3 methods with dispersion agree on the sign, and span 0.30 eV, or 67% of r²SCAN+rVV10's value. RPBE, without dispersion, has the opposite sign to r²SCAN+rVV10."}, {"quantity": "reaction energy with all the products on the surface, from the reactants apart", "eV": {"r²SCAN+rVV10": -1.32, "optB88-vdW": -0.89, "rev-vdW-DF2": -1.01, "RPBE": 0.21}, "agreement": "The slab's 3 methods with dispersion agree on the sign, and span 0.43 eV, or 33% of r²SCAN+rVV10's value. RPBE, without dispersion, has the opposite sign to r²SCAN+rVV10."}], "states": [{"state": "the path's start", "is": "a minimum", "energy_eV": -1.01, "lengths_Å": {"C65–H68": 1.1, "H68–Ru55": 2.4, "C65–Ru55": 3.41}, "bonded_neighbours_Å": {"Ru55": "9 Ru at 2.56 to 2.73", "C65": "H69 1.09, H70 1.09, H68 1.10, C66 1.50", "H68": "C65 1.10"}, "bader_charges_e": {"Ru55": -0.05, "C65": 0.04, "H68": -0.02, "sum over the atoms from the gas": 0.02}, "work_function_eV": 4.21, "dipole_e_Å": 0.54, "other_bonds_since_the_reactants": "Ru59–O67 formed"}, {"state": "the saddle", "is": "a saddle", "energy_eV": -0.45, "lengths_Å": {"C65–H68": 1.52, "H68–Ru55": 1.68, "C65–Ru55": 2.29}, "imaginary_wavenumber_per_cm": 980, "bonded_neighbours_Å": {"Ru55": "H68 1.68, C65 2.29, 9 Ru at 2.64 to 2.76", "C65": "H69 1.09, H70 1.09, C66 1.50, Ru55 2.29", "H68": "Ru55 1.68"}, "bader_charges_e": {"Ru55": 0.07, "C65": -0.16, "H68": -0.04, "sum over the atoms from the gas": -0.15}, "work_function_eV": 4.16, "dipole_e_Å": 0.57, "other_bonds_since_the_reactants": "Ru59–O67 formed"}, {"state": "the path's end", "is": "a minimum", "energy_eV": -1.32, "lengths_Å": {"C65–H68": 2.86, "H68–Ru55": 1.86, "C65–Ru55": 2.17}, "bonded_neighbours_Å": {"Ru55": "H68 1.86, C65 2.17, 9 Ru at 2.61 to 2.80", "C65": "H70 1.10, H69 1.16, C66 1.51, Ru55 2.17, Ru60 2.39", "H68": "Ru55 1.86, Ru50 1.89, Ru54 1.91"}, "bader_charges_e": {"Ru55": 0.17, "C65": -0.25, "H68": -0.28, "sum over the atoms from the gas": -0.55}, "work_function_eV": 4.18, "dipole_e_Å": 0.55, "other_bonds_since_the_reactants": "Ru50–H68, Ru54–H68, Ru59–O67, Ru60–C65 and Ru60–H69 formed"}], "vibrations_at_its_top": {"method": "r²SCAN+rVV10, harmonic, with imaginary wavenumbers written as negative", "moving_atoms": "C2H6ORu", "zero_point_energy_less_the_reactants_eV": -0.14, "wavenumbers_per_cm": [3694, 3061, 3021, 3006, 2898, 1782, 1478, 1419, 1405, 1264, 1242, 1157, 1114, 1045, 932, 900, 737, 528, 460, 393, 358, 290, 186, 179, 164, 148, 118, 101, 74, -982]}, "positions_Å": {"the saddle": "Ru55 1.34 5.46 12.39; Ru59 4.04 5.45 12.32; C65 1.50 5.44 14.67; C66 2.77 4.81 15.15; O67 3.89 5.49 14.54; H68 0.84 4.50 13.67; H69 1.52 6.53 14.76; H70 0.67 5.11 15.31; H71 2.88 4.93 16.24; H72 2.81 3.74 14.90; H73 4.72 5.07 14.82", "the path's end": "Ru50 -0.03 3.11 12.32; Ru54 2.71 3.09 12.32; Ru55 1.36 5.53 12.40; Ru59 4.08 5.44 12.32; Ru60 2.68 7.78 12.33; C65 1.87 6.59 14.23; C66 2.75 5.78 15.16; O67 4.03 5.56 14.52; H68 1.33 3.92 13.34; H69 2.34 7.64 14.22; H70 0.92 6.80 14.74; H71 2.95 6.31 16.10; H72 2.28 4.82 15.37; H73 4.46 4.78 14.88"}}, {"sort": "scission of its O–H bond", "equation": "EtOH → OEt* + H*, by O–H scission", "reacting_bonds": {"where_the_path's_search_began": "with the molecule's H brought to a Ru atom bonded to nine Ru, and its O to a Ru atom bonded to nine Ru", "bonds_to_break": ["O67–H73"], "pairs_that_the_search_drew_together": ["H73–Ru53", "O67–Ru49"]}, "outcome": "One saddle was found on the path.", "values": [{"quantity": "barrier, from the bound molecule to the highest saddle", "eV": {"r²SCAN+rVV10": 0.78, "optB88-vdW": 0.78, "rev-vdW-DF2": 0.72, "RPBE": 0.86}, "agreement": "The slab's 3 methods with dispersion span 0.06 eV, or 8% of r²SCAN+rVV10's value."}, {"quantity": "energy of the highest saddle, from the reactants apart", "eV": {"r²SCAN+rVV10": -0.23, "optB88-vdW": -0.07, "rev-vdW-DF2": -0.09, "RPBE": 0.89}, "agreement": "The slab's 3 methods with dispersion agree on the sign, and span 0.16 eV, or 70% of r²SCAN+rVV10's value. RPBE, without dispersion, has the opposite sign to r²SCAN+rVV10."}, {"quantity": "reaction energy with all the products on the surface, from the reactants apart", "eV": {"r²SCAN+rVV10": -1.74, "optB88-vdW": -1.49, "rev-vdW-DF2": -1.49, "RPBE": -0.48}, "agreement": "The slab's 3 methods with dispersion agree on the sign, and span 0.25 eV, or 14% of r²SCAN+rVV10's value. RPBE, without dispersion, has the same sign as r²SCAN+rVV10."}], "states": [{"state": "the saddle", "is": "a saddle", "energy_eV": -0.23, "lengths_Å": {"O67–H73": 1.42, "H73–Ru53": 2.16, "O67–Ru49": 2.1}, "imaginary_wavenumber_per_cm": 1228, "bonded_neighbours_Å": {"Ru49": "O67 2.10, 9 Ru at 2.59 to 2.75", "Ru53": "9 Ru at 2.56 to 2.74", "O67": "C66 1.41, Ru49 2.10", "H73": "Ru54 1.93"}, "bader_charges_e": {"Ru49": 0.23, "Ru53": -0.01, "O67": -1.03, "H73": 0.1, "sum over the atoms from the gas": -0.37}, "work_function_eV": 4.67, "dipole_e_Å": 0.28, "other_bonds_since_the_reactants": "Ru54–H73 formed"}, {"state": "the path's end", "is": "a minimum", "energy_eV": -1.74, "lengths_Å": {"O67–H73": 3.16, "H73–Ru53": 1.91, "O67–Ru49": 2.15}, "bonded_neighbours_Å": {"Ru49": "H73 1.86, O67 2.15, 9 Ru at 2.62 to 2.77", "Ru53": "H73 1.91, 9 Ru at 2.58 to 2.76", "O67": "C66 1.44, Ru64 2.15, Ru49 2.15, Ru61 2.15", "H73": "Ru49 1.86, Ru54 1.91, Ru53 1.91"}, "bader_charges_e": {"Ru49": 0.22, "Ru53": 0.02, "O67": -1.09, "H73": -0.28, "sum over the atoms from the gas": -0.77}, "work_function_eV": 4.46, "dipole_e_Å": 0.4, "other_bonds_since_the_reactants": "Ru49–H73, Ru54–H73, Ru61–O67 and Ru64–O67 formed"}]}], "rates": {"about": "Rates are by transition-state theory, from each named method's energies on r²SCAN+rVV10's structures, with a value for each temperature. The spread is the range of the methods' logarithms. rev-vdW-DF2 and optB88-vdW are close kin, so their agreement shows little. Gases are ideal, with their translation, rigid rotation, symmetry number and spin. Calculated vibrations are r²SCAN+rVV10's harmonic ones, of the whole molecule and of the surface's light atoms that it engages. A small imaginary one counts as real, and any under 50 cm⁻¹ is raised to that. Estimated vibrations come from a rule of ours, which turns a gas's rigid motions into soft vibrations and is fitted to calculated ones, so their prefactors are only typical ones. On 919 calculated states, most of them outside that fit, it misses the free energy's thermal part by 12% on average (about 13-fold in a rate at 280 °C), and by far more with bulky ligands, so it's shifted to match a like calculated state where there is one. Every site is taken to cover 0.2 nm², to match the calculated one, to ignore its neighbours and to trap each molecule that strikes it while it's empty. Desorption follows from that by detailed balance. “At once” marks a constant over kT/h, about 10¹³ s⁻¹, where this theory fails and no spread is given. A reaction's rate is how fast an unreacted site is converted for good, if that were its only reaction. A product can fall back until its by-product leaves, or until a further step uses it up, which is assumed to take a second. Only the time that a site spends unreacted is counted, so a rate can exceed that step's. An H atom that splits off an arriving molecule on a metal is assumed not to return. The rate includes the wait for a molecule, so it can't exceed the collisions, and methods that all reach that limit may still differ on the barrier. Tunnelling, other conformers and a weakly bound molecule's free gliding are left out, so the spread isn't the whole error. These are single steps on an ideal face, and not rates of growth.", "celsius": [150, 250, 350, 450], "gas_pressure_Pa": 10, "log10_collisions_with_a_site_per_second": [4.6, 4.5, 4.5, 4.5], "the_whole_molecule": {"vibrations": "calculated", "entropy_of_adsorption_J_per_mol_K_at_250_C_and_1_bar": -155, "desorption": {"log10_prefactor_per_second_at_250_C": 16.4, "arrhenius_activation_energy_eV_at_250_C": {"r²SCAN+rVV10": 0.93, "rev-vdW-DF2": 0.74, "optB88-vdW": 0.77}, "log10_rate_constant_per_second": {"r²SCAN+rVV10": [5.4, 7.5, 8.9, 9.9], "rev-vdW-DF2": [7.6, 9.3, 10.5, 11.2], "optB88-vdW": [7.2, 9.0, 10.2, 11.0], "spread": [2.2, 1.8, 1.6, 1.3]}}, "log10_share_of_sites_taken_if_it_did_not_react": {"r²SCAN+rVV10": [-0.9, -3.0, -4.4, -5.5], "rev-vdW-DF2": [-3.1, -4.8, -6.0, -6.8], "optB88-vdW": [-2.6, -4.4, -5.7, -6.5], "spread": [2.2, 1.8, 1.6, 1.3]}}, "reactions": [{"equation": "EtOH → C₂H₅O* + H*, by C–H scission", "note": "By r²SCAN+rVV10 at 150 °C its H could return within a second, so its rate holds only if that H is carried off.", "vibrations": "calculated", "over_its_transition_state_from_the_bound_molecule": {"log10_prefactor_per_second_at_250_C": 12.0, "arrhenius_activation_energy_eV_at_250_C": {"r²SCAN+rVV10": 0.43, "rev-vdW-DF2": 0.46, "optB88-vdW": 0.57}, "log10_rate_constant_per_second": {"r²SCAN+rVV10": [6.9, 7.9, 8.5, 9.0], "rev-vdW-DF2": [6.6, 7.6, 8.3, 8.8], "optB88-vdW": [5.2, 6.5, 7.4, 8.0], "spread": [1.7, 1.4, 1.1, 1.0]}}, "log10_reverse_rate_constant_per_second": {"r²SCAN+rVV10": [2.8, 4.9, 6.3, 7.4], "rev-vdW-DF2": [3.9, 5.8, 7.0, 8.0], "optB88-vdW": [4.4, 6.2, 7.4, 8.3], "spread": [1.6, 1.3, 1.1, 0.9]}, "log10_chance_that_a_colliding_molecule_reacts_before_it_leaves": {"r²SCAN+rVV10": [0.0, -0.2, -0.5, -0.9], "rev-vdW-DF2": [-1.1, -1.8, -2.2, -2.4], "optB88-vdW": [-2.0, -2.5, -2.8, -2.9], "spread": [2.0, 2.3, 2.3, 2.0]}, "log10_rate_per_site_per_second_if_it_were_the_only_reaction": {"r²SCAN+rVV10": [4.6, 4.4, 4.0, 3.5], "rev-vdW-DF2": [3.5, 2.8, 2.3, 2.0], "optB88-vdW": [2.6, 2.1, 1.7, 1.5], "spread": [2.0, 2.3, 2.3, 2.0]}}, {"equation": "EtOH → OEt* + H*, by O–H scission", "note": "By r²SCAN+rVV10 at 350 °C its H could return within a second, so its rate holds only if that H is carried off.", "vibrations": "calculated and estimated", "over_its_transition_state_from_the_bound_molecule": {"log10_prefactor_per_second_at_250_C": 12.8, "log10_rate_constant_per_second": {"r²SCAN+rVV10": [6.2, 7.5, 8.4, 9.0], "rev-vdW-DF2": [6.9, 8.0, 8.8, 9.4], "optB88-vdW": [6.2, 7.5, 8.4, 9.0], "spread": [0.7, 0.5, 0.4, 0.4]}}, "log10_rate_per_site_per_second_if_it_were_the_only_reaction": {"r²SCAN+rVV10": [4.5, 4.2, 3.8, 3.5], "rev-vdW-DF2": [3.8, 3.2, 2.8, 2.6], "optB88-vdW": [3.6, 3.0, 2.7, 2.5], "spread": [0.9, 1.2, 1.1, 1.0]}}]}, "run_times": ["placing of the adsorbate's starts, by geometry alone: 2 s on 4 vCPUs (AMD EPYC).", "relaxations with a learned potential, and not DFT, 2 runs (73 atoms): 1 to 28 s each on one shared H100.", "anneals by molecular dynamics, and relaxations with a learned potential, and not DFT, 3 runs (73 atoms): 50 to 66 s each on one shared H100.", "search for poses with the learned potential PET-MAD-S 1.6.0 and D3 (73 atoms): 829 s on 16 vCPUs (AMD EPYC).", "r²SCAN+rVV10 relaxation, with the learned potential PET-MAD choosing the steps, 9 runs (64 to 73 atoms): 88 to 793 s each on 16 vCPUs (AMD EPYC).", "r²SCAN+rVV10 single point, with a search for lower electronic states, 10 runs (64 to 73 atoms): 546 to 751 s each on 16 vCPUs (AMD EPYC).", "r²SCAN+rVV10 relaxation of a molecule in the DFT code, with the learned potential PET-MAD choosing the steps (9 atoms): 25 s on 8 vCPUs (AMD EPYC).", "r²SCAN+rVV10 single point of a molecule in the DFT code, with a search for lower electronic states (9 atoms): 20 s on 8 vCPUs (AMD EPYC).", "search for the step's paths with the learned potential PET-MAD and D3(BJ), 2 runs (73 atoms): 988 to 2,329 s each on 16 vCPUs (AMD EPYC).", "r²SCAN+rVV10 search for saddles and their ends in the DFT code, with the learned potential PET-MAD choosing the steps, 2 runs (73 atoms): 2,491 to 3,096 s each on 16 vCPUs (AMD EPYC).", "rev-vdW-DF2 single point of a molecule in the DFT code, with a search for lower electronic states (9 atoms): 15 s on 8 vCPUs (AMD EPYC).", "optB88-vdW single point of a molecule in the DFT code, with a search for lower electronic states (9 atoms): 16 s on 8 vCPUs (AMD EPYC).", "RPBE single point of a molecule in the DFT code, with a search for lower electronic states (9 atoms): 8 s on 8 vCPUs (AMD EPYC).", "rev-vdW-DF2 single point, with a search for lower electronic states, 2 runs (64 to 73 atoms): 293 to 382 s each on 16 vCPUs (AMD EPYC, Intel Xeon).", "optB88-vdW single point, with a search for lower electronic states, 2 runs (64 to 73 atoms): 264 to 277 s each on 16 vCPUs (AMD EPYC).", "RPBE single point, with a search for lower electronic states, 2 runs (64 to 73 atoms): 207 to 233 s each on 16 vCPUs (AMD EPYC).", "rev-vdW-DF2 single points on 3 structures in the DFT code, with a search for lower electronic states, 2 runs (73 atoms): 772 to 1,282 s each on 16 vCPUs (AMD EPYC).", "optB88-vdW single points on 3 structures in the DFT code, with a search for lower electronic states, 2 runs (73 atoms): 740 to 1,031 s each on 16 vCPUs (AMD EPYC).", "RPBE single points on 3 structures in the DFT code, with a search for lower electronic states, 2 runs (73 atoms): 694 to 707 s each on 16 vCPUs (AMD EPYC).", "r²SCAN+rVV10 force constants by finite differences in the DFT code, 5 runs (64 to 73 atoms): 242 to 2,362 s each on 16 vCPUs (AMD EPYC).", "r²SCAN+rVV10 force constants by finite differences in the DFT code (9 atoms): 192 s on 8 vCPUs (AMD EPYC)."]}